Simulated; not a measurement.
{"formula": "La3YTi4O14", "space_group": "R-3m", "property": "electronic permittivity and Born charges", "method": {"name": "HSE06 perturbation theory, with the ions held, on the structure from r²SCAN", "program": "dft", "known_error": "In our tests of HSE06 on 19 crystals without moments, the electronic permittivity was typically 2% from the measured one, and at worst 35% too low."}, "notes": ["The indices and the reflectance, at normal incidence, hold well below the gap and above the vibrations, and the polarisability is by Clausius and Mossotti's relation. A single permittivity is a mean over directions, and the single index and the reflectance follow from the mean electronic permittivity. The principal indices are listed lowest first, and the birefringence is their spread.", "Tensors have x along a and y in the plane of a and b, and a Born tensor is that of the atom at its site's listed position, with a row for each direction of the field. An element's sites are numbered in the structure's order.", "The remaining notes are on the crystal's structure and ground state.", "In a wide-gap oxide of Ti, V, Nb, Ta, Mo or W, the gap in r²SCAN is typically 0 to 15% below the measured edge of absorption, by our tests."], "caution": "Some of these results are doubtful; see the notes after them.", "values": {"electronic_permittivity": 5.0, "refractive_index": 2.24, "principal_refractive_indices": [2.235, 2.235, 2.236], "birefringence": 0.001, "reflectance_below_the_gap": 0.146, "electronic_polarisability_Å3_per_formula_unit": 37.8, "electronic_permittivity_tensor": [[5.0, 0, 0], [0, 5.0, 0], [0, 0, 5.0]], "born_charges_e": [{"site": "La", "mean": 4.11, "tensor": [[3.99, 0, 0], [0, 4.3, -0.2], [0, -0.18, 4.06]]}, {"site": "Y", "mean": 3.95, "tensor": [[3.79, 0, 0], [0, 3.79, 0], [0, 0, 4.28]]}, {"site": "Ti1", "mean": 6.31, "tensor": [[6.36, 0, 0], [0, 6.36, 0], [0, 0, 6.21]]}, {"site": "Ti2", "mean": 6.32, "tensor": [[6.35, 0, 0], [0, 6.29, 0.01], [0, 0.04, 6.32]]}, {"site": "O1", "mean": -2.79, "tensor": [[-2.79, 0, 0], [0, -2.79, 0], [0, 0, -2.8]]}, {"site": "O2", "mean": -3.01, "tensor": [[-2.88, 0.59, 0.93], [0.59, -2.2, -0.54], [0.94, -0.54, -3.95]]}, {"site": "O3", "mean": -2.99, "tensor": [[-2.79, -1.14, -0.23], [-1.14, -4.11, 0.13], [-0.24, 0.14, -2.06]]}]}, "structure": {"cell": {"a": 7.314, "c": 17.926}, "sites": [["La", "9d", 0.5, 0, 0.5], ["Y", "3a", 0, 0, 0], ["Ti", "3b", 0, 0, 0.5], ["Ti", "9e", 0.5, 0, 0], ["O", "6c", 0, 0, 0.1188], ["O", "18h", 0.1321, 0.8679, 0.441], ["O", "18h", 0.134, 0.866, 0.6902]], "relaxed_in": "r²SCAN", "starting_structure": "a calculated one from the Materials Project"}, "ground_state": {"method": "r²SCAN", "program": "dft", "energy_above_hull_meV_per_atom": 50, "magnetic_order": "none"}, "notes_on_the_results": {"notes": ["The structure's stability wasn't tested in HSE06. In r²SCAN a vibration at Γ is imaginary, at 86i cm⁻¹."]}, "run_times": {"this_property": ["HSE06 single point (22 atoms, 2×2×2 k-mesh): 7 s on 16 vCPUs (AMD EPYC).", "HSE06 DFPT permittivity and Born charges with their ground state (22 atoms, 2×2×2 k-mesh, further k-points of its own for the field's response): 2.4 min on 16 vCPUs (Intel Xeon).", "Together these used 40 vCPU-minutes."]}}